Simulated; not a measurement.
{"formula": "BiP2O6", "space_group": "Cmcm", "property": "plasma frequency and Fermi velocity", "method": {"name": "r²SCAN", "program": "The DFT code and BoltzTraP2 26.3.1", "known_error": "In our tests on 28 metals, its plasma frequencies missed the measured ones by 13% in the median and were mostly too high, most of all in the magnets Fe and FeSn, at 1.7 and 2.6 times the measured."}, "notes": ["BoltzTraP2 interpolated the bands from 13447 irreducible k-points. The sums over the Fermi surface are at 300 K, without spin–orbit coupling. The plasma frequency is Drude's, unscreened. All electrons are taken to have one mean free path λ, which isn't calculated. Correlations that make electrons heavier are left out."], "caution": "Some of these results are doubtful; see the notes after them.", "values": {"plasma_frequency_eV": 1.78, "rms_fermi_velocity_1e5_m_per_s": 5.94, "resistivity_times_mean_free_path_1e-16_ohm_m2": 107, "lowest_plasma_frequency_eV": 0.1, "highest_plasma_frequency_eV": 3.08, "resistivity_times_mean_free_path_along_best_axis_1e-16_ohm_m2": 36.3, "resistivity_times_mean_free_path_along_worst_axis_1e-16_ohm_m2": null}, "structure": {"cell": {"a": 11.295, "b": 9.226, "c": 5.028}, "sites": [["Bi", "4c", 0, 0.0946, 0.25], ["P", "8g", 0.201, 0.4147, 0.25], ["O", "8e", 0.354, 0, 0], ["O", "8g", 0.1478, 0.2669, 0.25], ["O", "8g", 0.1677, 0.9247, 0.25]], "relaxed_in": "r²SCAN", "starting_structure": "a calculated one from the Alexandria database"}, "ground_state": {"method": "r²SCAN", "program": "dft", "energy_above_hull_meV_per_atom": 106, "magnetic_order": "none"}, "notes_on_the_results": {"notes": ["The plasma frequency is 3.08 eV along c, 0.11 along b and 0.10 along a, with a root mean square of 1.78. On their own k-mesh, these sums have 0.050 states per eV and atom at the Fermi level.", "The resistivity times λ is 36.3 × 10⁻¹⁶ Ω m² along c, 4100 along a and 4600 along b, with a harmonic mean of 107. A product of over 999 isn't given as a value, since it is only rough, and the k-mesh's noise can make it far too low.", "A plasma frequency under 0.2 eV may be mostly the k-mesh's noise.", "Its free electrons move almost only along one direction. Such a metal often opens a gap by a Peierls distortion, which needs a larger cell or less symmetry than the relaxation allows.", "The remaining notes are on the crystal's structure and ground state.", "The ground state's bands, in r²SCAN, touch or overlap only slightly, and that functional can close a real gap."]}, "run_times": {"this_property": ["r²SCAN single point with band energies, 24 runs (18 atoms, 192 k-points): from 11 s (bands at 58 k-points) to 51 s (bands at 1,681 k-points) on 16 vCPUs (AMD EPYC), summing to 14 min.", "BoltzTraP2, band interpolation and Boltzmann transport, 5 runs (18 atoms, 2 bands): from 2 s (58 irreducible k-points) to 31 s (2,420 irreducible k-points) on 4 vCPUs (AMD EPYC), summing to 44 s.", "BoltzTraP2, band interpolation and Boltzmann transport, 2 runs (18 atoms, 2 bands): 2.2 min (6,734 irreducible k-points) and 9.8 min (13,447 irreducible k-points) on 32 vCPUs.", "Together these used 10 vCPU-hours."]}}